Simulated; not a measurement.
{"formula": "TlBiS2", "space_group": "R-3m", "property": "an insulator's gap by self-consistent GW, with excitons in the screening", "method": {"name": "QSGW with the vertex, starting from the crystal as relaxed in r²SCAN+rVV10", "program": "VASP 6.6.1; our DFT code", "as_run": ["QSGW with the vertex, by VASP on top of our DFT code's G₀W₀, on the structure that r²SCAN+rVV10 relaxed in our DFT code, without spin–orbit coupling or phonons. Starting from HSE06, the levels and orbitals are iterated in both G and the screening, first plainly and then with the attraction between electrons and holes in the screening."], "by_quantity": ["band gap, least direct gap: QSGW with the vertex"], "in_general": "Quasiparticle self-consistent GW, with a vertex that adds the attraction between electrons and holes to its screening, and so removes most of plain QSGW's excess. A like method missed measured gaps by 0.3 eV on average over 101 crystals (Großmann and colleagues, 2025). Spin–orbit coupling and phonons, which both narrow gaps, are left out. Our DFT code calculates the first step and VASP the further cycles. Our own scripts extrapolate the first step in plane waves and k-points, add the cycles' change, corrected for their coarse mesh, and interpolate onto denser bands."}, "notes": ["QSGW with the vertex, by VASP on top of our DFT code's G₀W₀, on the structure that r²SCAN+rVV10 relaxed in our DFT code, without spin–orbit coupling or phonons. Starting from HSE06, the levels and orbitals are iterated in both G and the screening, first plainly and then with the attraction between electrons and holes in the screening.", "The attraction between electrons and holes makes the electrons screen more strongly, and that is what narrows the gap."], "values": {"band_gap_by_QSGW_with_the_vertex_in_eV": 0.97, "least_direct_gap_by_QSGW_with_the_vertex_in_eV": 0.97}, "structure": {"cell": {"a": 4.095, "c": 22.098}, "sites": [["Tl", "3a", 0, 0, 0], ["Bi", "3b", 0, 0, 0.5], ["S", "6c", 0, 0, 0.2376]], "relaxed_in": "r²SCAN+rVV10", "starting_structure": "a measured one from the Crystallography Open Database"}, "notes_on_the_results": {"notes": ["Band gap by QSGW with the vertex: 0.97 eV, direct, at Γ.", "Between the two edge states HSE06 gives a gap of 0.83 eV, one step of GW from it gives 0.99, QSGW gives 1.07 and QSGW with the vertex gives 0.97.", "Spin–orbit coupling narrows r²SCAN's gap by 0.54 eV, which isn't included."], "on_the_method": {"caveats": ["The vertex's step is from 16 k-points, with 15 filled bands and 41 empty ones. The numerical error is about ±0.09 eV, its largest part from the first step's extrapolations."], "uncertainty_of_the_calculation": {"band gap": "0.09 eV"}}}, "run_times": {"this_calculation": ["Our DFT code, G₀W₀@HSE06 quasiparticle energies with their ground state, 2 runs (4 atoms, 263 bands, 100 eV screening cutoff): 13 s (49 k-points) and 25 s (108 k-points) on 4 vCPUs (AMD EPYC).", "Our DFT code, G₀W₀@r²SCAN quasiparticle energies with their ground state, 4 runs (4 atoms, 4 k-points): from 3 s (263 bands, 100 eV screening cutoff) to 21 s (1,971 bands, 400 eV screening cutoff) on 4 vCPUs (AMD EPYC), summing to 37 s.", "Our DFT code, r²SCAN+rVV10 single point with band energies, 2 runs (4 atoms, 256 k-points): 3 s (bands at 21 k-points) and 5 s (bands at 4 k-points) on 4 vCPUs (AMD EPYC).", "Our DFT code, r²SCAN single point, 2 runs (4 atoms): 3 s (100 k-points) and 3 s (392 k-points) on 4 vCPUs (AMD EPYC).", "Our DFT code, r²SCAN single point with band energies, 3 runs (4 atoms): from 3 s (256 k-points, bands at 14 k-points) to 5 s (256 k-points, bands at 150 k-points) on 4 vCPUs (AMD EPYC), summing to 11 s.", "Our DFT code, r²SCAN+SOC single point with band energies (4 atoms, 196 k-points, with a search for the band edges over many further k-points): 6 s on 16 vCPUs (Intel Xeon).", "Our DFT code, r²SCAN+SOC single point with band energies (4 atoms, 196 k-points, bands at 7 k-points): 5 s on 4 vCPUs (AMD EPYC)."]}}